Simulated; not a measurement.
{"formula": "Y2AuIn3", "space_group": "Pmm2", "property": "orbital make-up of the electronic states", "method": {"name": "r²SCAN, with Löwdin's projections of the states", "program": "our DFT code", "known_error": "In our tests on 61 crystals, our DFT code and VASP agreed within 0.05 eV on a centre and 1 point on a share nine times in ten, but another choice of orbitals often changes a share by 10 to 60% of itself, and typically moves a centre by 0.1 eV, or by 0.3 for an early metal's d and 0.7 for a metal's p."}, "notes": ["Our DFT code projects the states on free atoms' orbitals, made orthogonal by Löwdin's method, and our own script averages over energy, so counts and shares are approximate.", "A shell's centre is the mean energy of the middle 80% of its filled states, over all its element's atoms, and its marks are the means around their 10% and 90% points. Its count includes its share of the bonds, so a formally empty shell has one too.", "Energies are from the Fermi level, and states are counted down to −12 eV, or −17 for Y 4d, In 5s and In 5p. A shell may have gaps between its marks, so its centre is a mean and needn't be a level. Weight in a distant band can pull a mark far out, and the centre too.", "Densities of states are of both spins, and are converged to about 5%, except beside narrow peaks and in dips. Those at the Fermi level are averaged over about 0.1 eV, so beside a steep edge they take in its tail.", "The rest of the states lies in shells that aren't named, such as most elements' outer s, or in no orbital, as between the atoms. Most metals' empty p shells aren't projected on, so their neighbours' counts and shares take in part of that weight.", "The d shell of Y is wide enough to take in part of the neighbours' states, so its weight in the filled states and at the Fermi level can be too high.", "These states are calculated without spin–orbit coupling, which would split Au 5d and In 5p."], "caution": "The crystal's structure or ground state is in some doubt; see the notes after the results.", "values": {"filled_shells": {"Y 4d": {"electrons_per_atom": 2.1, "centre_eV": -2.17, "lower_mark_eV": -6.2, "upper_mark_eV": -0.2}, "Au 5d": {"electrons_per_atom": 9.6, "centre_eV": -4.96, "lower_mark_eV": -5.6, "upper_mark_eV": -4.0}, "In 5s": {"electrons_per_atom": 1.1, "centre_eV": -6.29, "lower_mark_eV": -8.4, "upper_mark_eV": -2.6}, "In 5p": {"electrons_per_atom": 2.3, "centre_eV": -2.86, "lower_mark_eV": -6.6, "upper_mark_eV": -0.7}}, "states_at_the_fermi_level_per_eV_per_atom": 0.52, "mean_states_per_eV_per_atom_in_ranges_from_the_fermi_level": {"−1.5 to 0 eV": 0.48, "−0.3 to 0 eV": 0.54, "0 to 0.3 eV": 0.48, "0 to 1.5 eV": 0.42}, "shares_at_the_fermi_level_percent": {"Y 4d": 60, "In 5p": 26, "Au 5d": 3, "In 5s": 2, "the rest": 9}, "states_at_the_fermi_level_per_eV_per_atom_of_its_element": {"Y 4d": 0.93, "Au 5d": 0.092, "In 5s": 0.026, "In 5p": 0.27}}, "structure": {"cell": {"a": 3.607, "b": 4.829, "c": 8.337}, "sites": [["Y", "1a", 0, 0, 0], ["Y", "1b", 0, 0.5, 0.4806], ["Au", "1c", 0.5, 0, 0.3192], ["In", "1c", 0.5, 0, 0.6472], ["In", "1d", 0.5, 0.5, 0.1622], ["In", "1d", 0.5, 0.5, 0.8229]], "relaxed_in": "r²SCAN", "starting_structure": "a calculated one from the Alexandria database"}, "ground_state": {"method": "r²SCAN", "program": "our DFT code", "energy_above_hull_meV_per_atom": 61, "magnetic_order": "ferromagnetic", "kind_of_order_is_decided_in_this_method": false}, "notes_on_the_results": {"notes": ["Within 1.5 eV of the Fermi level the density of states, per eV and atom and averaged over about 0.1 eV, is highest (0.61) at the upper end of that range. Within 1.5 eV of the Fermi level it is lowest (0.35) at +1.20 eV.", "The remaining notes are on the crystal's structure and ground state.", "The magnetic order is undecided, since a rougher run with opposed spins, which are slight within the atomic spheres, ended near or below parallel spins and wasn't followed up. DFT often gives a metal weak moments that the real one lacks, so this one's may not be real."]}, "run_times": {"this_property": ["Our DFT code, r²SCAN single point with density of states, 2 runs (6 atoms, 2,016-point k-mesh for the density of states, spin-polarised): 1.9 min (400 k-points) and 3.5 min (1,155 k-points) on 16 vCPUs (AMD EPYC)."]}}